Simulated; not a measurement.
{"formula": "Cs2MgZnF6", "space_group": "R-3m", "property": "effective masses", "method": {"name": "r²SCAN without spin–orbit coupling or phonons, as the bare bands' conductivity masses, averaged over each edge's carriers at 300 K", "program": "The DFT code and BoltzTraP2 26.3.1", "known_error": "We have no test on bands as narrow as its holes', whose masses depend strongly on the functional, and whose real carriers often hop as small polarons, while in our tests the electrons' masses of 12 semiconductors were 8% off HSE06's."}, "notes": ["A carrier's mass is the harmonic mean over directions.", "The distance to the next band is the least at one k-point, among the states within 0.1 eV of the edge.", "A density-of-states mass gives the effective density of states at 300 K, and can lie under the conductivity mass where a band isn't parabolic.", "Values are capped at 50 mₑ. A heavier mass is only rough, and the interpolation's noise can make it far too light.", "Coordinates of k are in the reciprocal axes of the conventional cell.", "The remaining notes are on the crystal's structure and ground state.", "The gap of a halide in r²SCAN is typically 25 to 35% too narrow, by our tests."], "structure": {"cell": {"a": 6.102, "c": 29.519}, "sites": [["Cs", "6c", 0, 0, 0.1295], ["Cs", "6c", 0, 0, 0.286], ["Mg", "6c", 0, 0, 0.4064], ["Zn", "3a", 0, 0, 0], ["Zn", "3b", 0, 0, 0.5], ["F", "18h", 0.1417, 0.8583, 0.4538], ["F", "18h", 0.1664, 0.8336, 0.6276]], "relaxed_in": "r²SCAN", "starting_structure": "a calculated one from the Alexandria database"}, "values": {"electron_mass_mₑ": 0.57, "electron_masses_by_direction_mₑ": {"in the ab plane": 0.55, "along c": 0.6}, "electron_density_of_states_mass_mₑ": 0.55, "effective_density_of_conduction_states_at_300_K_per_cm3": 1e+19, "conduction_bottom_at": "Γ", "distance_to_the_next_conduction_band_eV": 1.45, "hole_mass_mₑ": "over 50", "hole_masses_by_direction_mₑ": {"in the ab plane": "over 50", "along c": "over 50"}, "hole_density_of_states_mass_mₑ": 39, "effective_density_of_valence_states_at_300_K_per_cm3": 6.1e+21, "valence_top_at": "zone-boundary point k = (0.5, 0, 0.5)", "distance_to_the_next_valence_band_eV": 0.0}, "ground_state": {"method": "r²SCAN", "program": "dft", "energy_above_hull_meV_per_atom": 10, "magnetic_order": "none"}, "notes_on_the_results": {"notes": ["Holes, whose edge lies at the zone-boundary point k = (0.5, 0, 0.5): 180 mₑ in the ab plane and 400 along c, with a harmonic mean of 220. Their density-of-states mass, with all bands and valleys, is 39.1 mₑ. At the edge's own wavevector, the next band lies 0.03 eV lower. Among the states within 0.1 eV of the edge, that vertical distance falls to zero."]}, "run_times": {"this_property": ["r²SCAN single point with band energies (20 atoms, 32 k-points, bands at 28 k-points): 29 s on 4 vCPUs (Intel Xeon).", "r²SCAN single point with band energies, 4 runs (20 atoms, 32 k-points): from 9 s (bands at 53 k-points) to 25 s (bands at 320 k-points) on 16 vCPUs, summing to 63 s.", "BoltzTraP2, band interpolation and Boltzmann transport (20 atoms, 3 bands, 116 irreducible k-points): 4 s on 4 vCPUs (AMD EPYC).", "Together these used 19 vCPU-minutes."]}}